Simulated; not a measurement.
{"formula": "Hf6ZnGa2", "space_group": "P-62m", "property": "plasma frequency and Fermi velocity", "method": {"name": "r²SCAN", "program": "The DFT code and BoltzTraP2 26.3.1", "known_error": "In our tests on 28 metals, its plasma frequencies missed the measured ones by 13% in the median and were mostly too high, most of all in the magnets Fe and FeSn, at 1.7 and 2.6 times the measured."}, "notes": ["BoltzTraP2 interpolated the bands from 120 irreducible k-points. The sums over the Fermi surface are at 300 K, without spin–orbit coupling. The plasma frequency is Drude's, unscreened. All electrons are taken to have one mean free path λ, which isn't calculated. Correlations that make electrons heavier are left out."], "caution": "Some of these results are doubtful; see the notes after them.", "structure": {"cell": {"a": 7.692, "c": 3.455}, "sites": [["Hf", "3f", 0.3969, 0, 0], ["Hf", "3g", 0.7323, 0, 0.5], ["Zn", "1a", 0, 0, 0], ["Ga", "2d", "1/3", "2/3", 0.5]], "relaxed_in": "r²SCAN", "starting_structure": "a calculated one from the Alexandria database"}, "values": {"plasma_frequency_eV": 4.13, "rms_fermi_velocity_1e5_m_per_s": 4.07, "resistivity_times_mean_free_path_1e-16_ohm_m2": 12.6, "lowest_plasma_frequency_eV": 1.71, "highest_plasma_frequency_eV": 6.73, "resistivity_times_mean_free_path_along_best_axis_1e-16_ohm_m2": 4.93, "resistivity_times_mean_free_path_along_worst_axis_1e-16_ohm_m2": 57.5}, "ground_state": {"method": "r²SCAN", "program": "dft", "energy_above_hull_meV_per_atom": 56, "magnetic_order": "none"}, "notes_on_the_results": {"notes": ["The plasma frequency is 1.71 eV in the ab plane and 6.73 along c, with a root mean square of 4.13. On their own k-mesh, these sums have 0.77 states per eV and atom at the Fermi level.", "The resistivity times λ is 57.5 × 10⁻¹⁶ Ω m² in the ab plane and 4.93 along c, with a harmonic mean of 12.6.", "Its free electrons move almost only along one direction. Such a metal often opens a gap by a Peierls distortion, which needs a larger cell or less symmetry than the relaxation allows."]}, "run_times": {"this_property": ["r²SCAN single point with band energies, 2 runs (9 atoms, 275 k-points): 57 s (bands at 56 k-points) and 58 s (bands at 120 k-points) on 4 vCPUs (Intel Xeon).", "r²SCAN single point with band energies (9 atoms, 275 k-points, bands at 320 k-points): 29 s on 16 vCPUs (AMD EPYC).", "BoltzTraP2, band interpolation and Boltzmann transport, 2 runs (9 atoms, 9 bands): 4 s (56 irreducible k-points) and 4 s (120 irreducible k-points) on 4 vCPUs (AMD EPYC).", "Together these used 16 vCPU-minutes."]}}